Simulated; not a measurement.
{"formula": "Ca2AlRhO5", "space_group": "Cmc2_1", "property": "electronic permittivity and Born charges", "method": {"name": "HSE06 perturbation theory, with the ions held, on the structure from r²SCAN", "program": "dft", "known_error": "In our tests of HSE06 on 19 crystals without moments, the electronic permittivity was typically 2% from the measured one, and at worst 35% too low."}, "notes": ["The indices and the reflectance, at normal incidence, hold well below the gap and above the vibrations, and the polarisability is by Clausius and Mossotti's relation. A single permittivity is a mean over directions, and the single index and the reflectance follow from the mean electronic permittivity. The principal indices are listed lowest first, and the birefringence is their spread.", "Tensors have x along a and y in the plane of a and b, and a Born tensor is that of the atom at its site's listed position, with a row for each direction of the field. An element's sites are numbered in the structure's order.", "The structure's stability wasn't tested in HSE06.", "The remaining notes are on the crystal's structure and ground state.", "In our tests on compounds of Rh, Ir, Pd, Pt or Au with oxygen or a halogen, the gap in r²SCAN was typically 30 to 50% narrower than HSE06's, which may itself be too wide."], "values": {"electronic_permittivity": 4.21, "refractive_index": 2.05, "principal_refractive_indices": [1.923, 2.035, 2.189], "birefringence": 0.266, "reflectance_below_the_gap": 0.119, "electronic_polarisability_Å3_per_formula_unit": 12.6, "electronic_permittivity_tensor": [[4.79, 0, 0], [0, 4.14, 0], [0, 0, 3.7]], "born_charges_e": [{"site": "Ca1", "mean": 2.53, "tensor": [[2.34, 0, 0], [0, 2.67, 0.13], [0, 0.33, 2.58]]}, {"site": "Ca2", "mean": 2.55, "tensor": [[2.41, 0, 0], [0, 2.35, -0.06], [0, 0.07, 2.88]]}, {"site": "Al", "mean": 2.91, "tensor": [[2.58, 0, 0], [0, 3.78, 0.04], [0, 0.23, 2.37]]}, {"site": "Rh", "mean": 2.33, "tensor": [[3.74, 0, 0], [0, 2.16, -0.18], [0, -0.19, 1.1]]}, {"site": "O1", "mean": -1.89, "tensor": [[-1.67, 0, 0], [0, -2.8, -0.01], [0, -0.01, -1.19]]}, {"site": "O2", "mean": -2.08, "tensor": [[-3.02, 0, 0], [0, -1.19, -0.02], [0, 0.03, -2.05]]}, {"site": "O3", "mean": -1.98, "tensor": [[-2.8, 0, 0], [0, -1.38, -0.06], [0, -0.15, -1.75]]}, {"site": "O4", "mean": -2.23, "tensor": [[-1.58, 0, 0], [0, -3.38, -0.25], [0, -0.2, -1.73]]}, {"site": "O5", "mean": -2.14, "tensor": [[-2.01, 0, 0], [0, -2.22, -0.14], [0, 0.06, -2.19]]}]}, "structure": {"cell": {"a": 3.201, "b": 12.64, "c": 10.121}, "sites": [["Ca", "4a", 0, 0.0968, 0], ["Ca", "4a", 0, 0.1476, 0.3717], ["Al", "4a", 0, 0.47, 0.2252], ["Rh", "4a", 0, 0.2164, 0.6502], ["O", "4a", 0, 0.0559, 0.6457], ["O", "4a", 0, 0.2743, 0.0187], ["O", "4a", 0, 0.3163, 0.2735], ["O", "4a", 0, 0.3845, 0.6722], ["O", "4a", 0, 0.4938, 0.8929]], "relaxed_in": "r²SCAN", "starting_structure": "a calculated one from the Alexandria database"}, "ground_state": {"method": "r²SCAN", "program": "dft", "energy_above_hull_meV_per_atom": 33, "magnetic_order": "none"}, "run_times": {"this_property": ["HSE06 single point (18 atoms, 24 k-points): 12 s on 16 vCPUs (AMD EPYC).", "HSE06 DFPT permittivity and Born charges with their ground state (18 atoms, 24 k-points, further k-points of its own for the field's response): 80 s on 16 vCPUs (AMD EPYC).", "Together these used 25 vCPU-minutes."]}}